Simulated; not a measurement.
{"title": "Electromigration barriers: the Al vacancy on Al3Ti(001)", "crystal": {"formula": "Al3Ti", "structure": "D022", "space group": "I4/mmm (139)", "r²SCAN conventional cell's edges in Å, and its angles": [3.825, 3.825, 8.561, 90.0, 90.0, 90.0]}, "face": "An ideal cut, bare and relaxed, with no search for a reconstruction or segregation. It has Al outermost. Of this plane's 2 ideal cuts it's the lowest in r²SCAN, at the exact composition. Those cuts are all between whole layers. A face with only part of its top layer wasn't among them, and can be lower.", "method": "Plane-wave PAW DFT, in a periodic slab of 80 atoms, 8.4 Å thick, with its lowest layers held, about 15 Å of vacuum and a dipole correction, at the perfect crystal's lattice at 0 K, with no spin–orbit coupling or zero-point energy. The learned potential PET-MAD proposed the starting structures, and gives none of the values. Structures and vibrations are r²SCAN's, without spin, with 0.25 eV of Gaussian smearing and k-points about 0.21 Å⁻¹ apart. Energies are single points on an interpolated mesh that is twice as fine, extrapolated from 0.15 eV of smearing to none, each with a search for lower electronic and magnetic states at 0.29 Å⁻¹. PBEsol and RPBE take those structures, scaled to their own volumes of the crystal. The smooth cutoff's middle is 360 eV in r²SCAN and 360 eV in the others.", "lab_check": "This method missed its lab check. The main method differed from 11 measured barriers of a metal's own adatom, on faces of Al, Cu, Ir, Rh and W, by 22% on average (9 too high), and gave no value for 1 more. Our limit for passing is 20%. Vacancies, formation energies and compounds' faces are unchecked.", "our_tests": "In r²SCAN, on pure metals, larger slabs moved 47 defects' easiest barriers on average by 5% of their mean size (0.29 eV at most, and 8 by over 10%), their formation energies by 10% (0.22 eV, and 22), and 39 activation energies by 4% (0.28 eV, and 7). Denser k-points moved barriers and activation energies by under 1% on average, and δD's prefactor by up to twofold. Compounds' faces weren't tested so. A search can miss a lower form or route. ", "about": "As this defect travels it carries 1 Al atom the other way. A migration barrier is the highest saddle of the lowest route found on which the defect advances without end, over the lowest form that has the same atoms, which needn't lie on that route. How much it carries depends on its number too, so the activation energy adds its formation energy, with atoms taken from or given to the bulk. That is an effective energy at 300 °C, with the chemical potentials that the bulk's single defects set at the exact composition. δD is its number per area in equilibrium, with its vibrations' entropy, times its diffusion coefficient and an atom's volume, on a terrace with no steps or thermal expansion. Neither δD nor the activation energy is given where it forms for under 0.15 eV in this slab, since a face with so cheap a defect wouldn't stay as it was cut. Rates are from classical harmonic transition-state theory, with the forms in equilibrium with each other, and are poor for barriers under about 0.15 eV. All methods use r²SCAN's vibrations of all the free atoms, in which any mode under 1.0 THz counts as that, but for a saddle's unstable one. Diffusion is that of a walk on the listed hops. A hop with no prefactor of its own takes that of r²SCAN's limiting one, and a form with no vibrations of its own takes the entropy of r²SCAN's lowest. The walk's count of parallel paths can be threefold off. The temperatures stand for a working chip, an accelerated test and the hottest step in making its wiring, at zero pressure. The current's force isn't calculated here. Lengths are in Å, volumes in Å³, charges in e and moments in μB. Bader charges are rough, and are left out where the program found their basins unstable.", "search": {"about": "The potential tried hops of near atoms of either element into an empty site, and of two in a chain where one alone fell back. The defect had to stay within about 5 Å across, with at most three further misplaced atoms or empty sites, and no deeper than 1.6 Å. It sought no saddle over 7 eV. r²SCAN screened the likely hops by single points, and refined the lowest routes by climbing-image elastic bands.", "on the potential": {"forms": 1, "elastic bands": 5}, "in r²SCAN": {"single points": 3, "relaxations": 1, "elastic bands": 1}}, "supercell": [[7.6493, -7.6493, 0.0], [7.6493, 7.6493, 0.0], [0.0, 0.0, 24.0]], "top layers of the clean face, in r²SCAN": {"Al": {"mean Bader charge": -0.18}}, "forms, with energies over each method's lowest": [{"form": 1, "energy, eV": {"r²SCAN": 0.0, "PBEsol": 0.0, "RPBE": 0.0}, "in r²SCAN": {"parts": [{"part": "Al vacancy", "site's depth under the top": 0.0, "neighbours": {"Al": "4 at 2.63, 2 at 2.77", "Ti": "2 at 2.79"}, "neighbours in the perfect cell": {"Al": "4 at 2.70, 2 at 2.83", "Ti": "2 at 2.77"}, "neighbours' mean Bader charges": {"Al": -0.21, "Ti": 0.86}}], "structure": {"elements, in order": "Al24Ti8Al39Ti8", "positions": [[1.9123, 0.0, 6.5], [7.6493, -5.737, 6.5], [0.0, 0.0, 8.6404], [5.737, -3.8247, 6.5], [3.8247, -1.9123, 6.5], [3.8247, -3.8247, 8.6404], [5.737, 0.0, 6.5], [3.8247, 1.9123, 6.5], [3.8247, 0.0, 8.6404], [5.737, 3.8247, 6.5], [11.474, -1.9123, 6.5], [3.8247, 3.8247, 8.6404], [9.5616, -3.8247, 6.5], [7.6493, -1.9123, 6.5], [7.6493, -3.8247, 8.6404], [9.5616, 0.0, 6.5], [7.6493, 1.9123, 6.5], [7.6493, 0.0, 8.6404], [9.5616, 3.8247, 6.5], [7.6493, 5.737, 6.5], [7.6493, 3.8247, 8.6404], [13.3863, 0.0, 6.5], [11.474, 1.9123, 6.5], [11.474, 0.0, 8.6404], [1.9123, 1.9123, 8.6404], [5.737, -1.9123, 8.6404], [5.737, 1.9123, 8.6404], [5.737, 5.737, 8.6404], [9.5616, -1.9123, 8.6404], [9.5616, 1.9123, 8.6404], [1.9123, -1.9123, 8.6404], [5.737, -5.737, 8.6404], [7.6521, -5.739, 10.7676], [1.9124, 0.0002, 10.774], [1.9126, 1.8927, 12.9008], [7.7284, -5.7581, 14.925], [3.8217, -1.9104, 10.7675], [5.7371, -3.8245, 10.7625], [5.7228, -1.9192, 12.8565], [5.7369, -3.8242, 14.9053], [3.7454, -1.8919, 14.9246], [3.822, 1.9102, 10.7676], [5.7363, -0.0001, 10.7623], [5.7228, 1.9191, 12.8567], [5.6547, -0.0003, 14.9481], [3.7462, 1.8914, 14.9244], [11.4733, -1.9092, 10.7672], [5.737, 3.8249, 10.7625], [5.7515, 5.7305, 12.8567], [5.7373, 3.8256, 14.9052], [11.4971, -1.9148, 14.9407], [7.6501, -1.9094, 10.7672], [9.5618, -3.827, 10.7719], [9.5618, -1.9107, 12.8695], [9.5619, -3.8536, 15.0], [7.6264, -1.915, 14.9409], [7.6499, 1.9094, 10.7673], [9.5616, 0.0003, 10.7673], [9.5615, 1.9108, 12.8708], [9.5616, -0.0002, 14.9457], [7.6253, 1.915, 14.9418], [7.6522, 5.7391, 10.7676], [9.5615, 3.8267, 10.7719], [1.9121, -1.8935, 12.9004], [9.5616, 3.8531, 15.0002], [7.729, 5.7578, 14.9254], [11.4733, 1.9095, 10.7672], [13.387, 0.0, 10.7622], [5.7514, -5.73, 12.8569], [13.469, -0.0002, 14.948], [11.4978, 1.9149, 14.9415], [-0.0025, 0.0004, 12.8939], [3.8152, -3.8313, 12.9015], [3.8274, -0.0004, 12.894], [3.8155, 3.8317, 12.9013], [7.659, -3.8179, 12.9013], [7.6313, 0.0, 12.9354], [7.6585, 3.8179, 12.9014], [11.4921, 0.0002, 12.9356]]}}}], "hops, with energies likewise": [{"hop": 1, "from form": 1, "to form": 1, "moves": ["Al goes 2.56 Å, from Al's site to Al's site"], "saddle, eV": {"r²SCAN": 0.27, "PBEsol": 0.24, "RPBE": 0.24}, "r²SCAN Vineyard prefactor from form 1, THz": 7.8}], "directions": {"in any direction": {"the hops in one period of r²SCAN's route, each in some orientation and sense": [1, 1], "limiting hop": {"r²SCAN": 1, "PBEsol": 1, "RPBE": 1}, "migration barrier, eV": {"r²SCAN": 0.27, "PBEsol": 0.24, "RPBE": 0.24, "spread": "0.03 eV, or 11% of their mean size"}, "activation energy, with its formation, eV": {"r²SCAN": 0.96, "PBEsol": 0.96, "RPBE": 0.88, "spread": "0.08 eV, or 9% of their mean size"}, "rates": {"r²SCAN unstable mode, i THz": 1.6, "r²SCAN Vineyard prefactor from form 1, in the fixed cell, THz": 7.8, "log10 of the passages over one such saddle each way, per second, over the number of defects in the lowest form": {"100 °C": {"r²SCAN": 9.3, "PBEsol": 9.7, "RPBE": 9.7, "spread": 0.4}, "300 °C": {"r²SCAN": 10.6, "PBEsol": 10.8, "RPBE": 10.8, "spread": 0.2}, "400 °C": {"r²SCAN": 10.9, "PBEsol": 11.1, "RPBE": 11.1, "spread": 0.2}}}, "log10 of the defect's own diffusion coefficient at 300 °C, in cm²/s": {"r²SCAN": -4.6, "PBEsol": -4.4, "RPBE": -4.3}, "log10 of δD, in cm³/s": {"100 °C": {"r²SCAN": -22.0, "PBEsol": -22.0, "RPBE": -20.9, "spread": 1.1}, "300 °C": {"r²SCAN": -17.5, "PBEsol": -17.5, "RPBE": -16.8, "spread": 0.7}, "400 °C": {"r²SCAN": -16.2, "PBEsol": -16.2, "RPBE": -15.6, "spread": 0.6}}, "limiting saddle, in r²SCAN": {"moving atoms": [{"element": "Al", "off the straight line": 0.25, "neighbours": {"Al": "1 at 2.60, 2 at 2.75, 2 at 3.13", "Ti": "1 at 2.68"}, "Bader charge": -0.06}], "structure": {"elements, in order": "Al24Ti8Al39Ti8", "positions": [[1.9123, 0.0, 6.5], [7.6493, -5.737, 6.5], [0.0, 0.0, 8.6404], [5.737, -3.8247, 6.5], [3.8247, -1.9123, 6.5], [3.8247, -3.8247, 8.6404], [5.737, 0.0, 6.5], [3.8247, 1.9123, 6.5], [3.8247, 0.0, 8.6404], [5.737, 3.8247, 6.5], [11.474, -1.9123, 6.5], [3.8247, 3.8247, 8.6404], [9.5616, -3.8247, 6.5], [7.6493, -1.9123, 6.5], [7.6493, -3.8247, 8.6404], [9.5616, 0.0, 6.5], [7.6493, 1.9123, 6.5], [7.6493, 0.0, 8.6404], [9.5616, 3.8247, 6.5], [7.6493, 5.737, 6.5], [7.6493, 3.8247, 8.6404], [13.3863, 0.0, 6.5], [11.474, 1.9123, 6.5], [11.474, 0.0, 8.6404], [1.9123, 1.9123, 8.6404], [5.737, -1.9123, 8.6404], [5.737, 1.9123, 8.6404], [5.737, 5.737, 8.6404], [9.5616, -1.9123, 8.6404], [9.5616, 1.9123, 8.6404], [1.9123, -1.9123, 8.6404], [5.737, -5.737, 8.6404], [7.6331, -5.7361, 10.753], [1.9132, -0.0162, 10.753], [1.9384, 1.9384, 12.6779], [8.7938, -6.5048, 15.0265], [3.825, -1.9142, 10.7685], [5.7351, -3.8244, 10.7685], [5.7194, -1.93, 12.8576], [5.7295, -3.8659, 14.9151], [3.7832, -1.9198, 14.915], [3.8472, 1.9132, 10.7465], [5.7376, -0.0039, 10.7688], [5.7347, 1.912, 12.86], [5.6709, -0.0322, 14.9464], [3.7898, 1.8963, 14.9158], [11.4815, -1.9054, 10.7709], [5.7439, 3.8321, 10.7709], [5.7553, 5.7552, 12.8943], [5.7526, 3.8498, 14.9436], [11.499, -1.8968, 14.9436], [7.6454, -1.9118, 10.7687], [9.5625, -3.8021, 10.7465], [9.5614, -1.9146, 12.8599], [9.5456, -3.8597, 14.9159], [7.6173, -1.9784, 14.9464], [7.6506, 1.9103, 10.7708], [9.5596, 0.0012, 10.7708], [9.5591, 1.9098, 12.8938], [9.5577, -0.0238, 14.9544], [7.6254, 1.9084, 14.9544], [7.6464, 5.7372, 10.7655], [9.5576, 3.8227, 10.7769], [1.9125, -1.9026, 12.8878], [9.5523, 3.8603, 15.0085], [7.7613, 5.8348, 14.9616], [11.472, 1.9083, 10.7769], [13.3866, -0.0028, 10.7655], [5.7468, -5.7367, 12.8879], [13.4843, 0.1118, 14.9616], [11.5099, 1.903, 15.0084], [0.0135, 0.0134, 12.8768], [3.8124, -3.837, 12.903], [3.803, 0.0122, 12.9123], [3.8372, 3.8372, 12.908], [7.6615, -3.8463, 12.9122], [7.6333, -0.016, 12.9505], [7.6535, 3.8313, 12.9247], [11.4806, 0.0042, 12.9248]]}}}}, "for reference, copper's vacancy on (111), calculated alike": {"migration barrier, eV": {"r²SCAN": 0.74, "PBEsol": 0.75, "RPBE": 0.63}, "activation energy, with its formation, eV": {"r²SCAN": 1.61, "PBEsol": 1.68, "RPBE": 1.35}}, "run_times": ["r²SCAN relaxation of the crystal, and its stresses in each functional, in the DFT code (4 atoms): 47 s on 16 vCPUs (AMD EPYC).", "r²SCAN relaxation of the clean face in the DFT code (10 atoms): 7 s on 16 vCPUs (AMD EPYC).", "r²SCAN relaxation, 2 runs (79 to 80 atoms): 40 to 59 s each on 16 vCPUs (Intel Xeon, Intel Xeon Platinum 8375C).", "r²SCAN single point, with a search for lower electronic states, in the DFT code (80 atoms): 21 s on one H100.", "PBEsol single point, with a search for lower electronic states, in the DFT code (80 atoms): 15 s on one H100.", "RPBE single point, with a search for lower electronic states, in the DFT code (80 atoms): 20 s on one H100.", "r²SCAN vibrations in the DFT code (80 atoms): 19 s on one H100.", "search for forms and paths on a learned potential (79 atoms): 197 s on 16 vCPUs (AMD EPYC).", "r²SCAN single points on proposed structures in the DFT code (79 atoms): 40 s on 16 vCPUs (AMD EPYC).", "r²SCAN climbing-image elastic band in the DFT code (79 atoms): 173 s on 16 vCPUs (AMD EPYC).", "r²SCAN single point, with a search for lower electronic states, in the DFT code, 2 runs (79 atoms): 385 to 626 s each on 16 vCPUs (AMD EPYC 9755, Intel Xeon 6975P-C).", "PBEsol single point, with a search for lower electronic states, in the DFT code, 2 runs (79 atoms): 120 to 122 s each on 16 vCPUs (Intel Xeon, Intel Xeon 6975P-C).", "RPBE single point, with a search for lower electronic states, in the DFT code, 2 runs (79 atoms): 133 to 172 s each on 16 vCPUs (Intel Xeon 6975P-C).", "r²SCAN vibrations, for some of the atoms, in the DFT code, 3 runs (79 atoms): 45 to 64 s each on one H100.", "r²SCAN vibrations, for some of the atoms, in the DFT code (79 atoms): 2,415 s on 16 vCPUs (Intel Xeon 6975P-C)."]}